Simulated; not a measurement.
{"formula": "RbK2(CO3)2", "space_group": "R-3m", "property": "relaxed structure and formation energy", "method": {"name": "r²SCAN", "program": "dft", "known_error": "On oxides and halides in our tests, it missed measured formation enthalpies by 0.07 eV per atom and volumes by 1% on average. Its competing phases and elements may have used any of our builds. Put on one zero, their energies agreed within 0.13 meV per atom in nine of ten, but about one magnetic run in fifty ended in another state."}, "notes": ["The hull is built from a list of measured and predicted phases of these elements, in the same method. Most of those were relaxed by a learned potential and then loosely by DFT, which in a few left the potential's cell as it was.", "The states at the Fermi level are averaged over about 0.1 eV.", "The formation energy is relative to bcc Rb, bcc K, graphite and O₂ molecules.", "Our list of phases has no other structure of this formula, so none was compared.", "r²SCAN can give a metal moments that are too large, or that the real one lacks, and can choose the wrong order."], "caution": "Some of these results are doubtful; see the notes after them.", "values": {"formation_energy_eV_per_atom": -1.734, "energy_above_hull_meV_per_atom": 29, "cohesive_energy_eV_per_atom": 4.89, "band_gap_eV": 0.0, "states_at_fermi_level_per_eV_per_atom": 0.51, "unenhanced_sommerfeld_coefficient_mJ_per_K2_per_mol_of_atoms": 1.21, "density_g_per_cm3": 2.47, "volume_Å3_per_atom": 17.34, "magnetic_order": "ferromagnetic", "kind_of_order_is_decided_in_this_method": false, "net_moment_μB_per_formula_unit": 1.0, "dimensions_of_bonding": 3, "is_polar": false, "nearest_neighbours_Å": {"C–O": 1.28, "K–O": 2.85, "Rb–O": 2.85}, "neighbours": {"Rb": "6 O at 2.85 Å", "K": "9 O (3 at 2.85 and 6 at 2.91 Å)", "C": "3 O at 1.28 Å", "O": "1 C at 1.28 Å, 3 K (1 at 2.85 and 2 at 2.91 Å) and 1 Rb at 2.85 Å"}, "shortest_distances_of_other_pairs_Å": {"K–K": 3.42}, "lowest_mixture_of_other_formulas": [{"formula": "K2CO3", "space_group": "P2_1/c", "share_of_atoms": 0.545, "formation_energy_eV_per_atom": -1.914, "structure_is_from": "the Materials Project"}, {"formula": "Rb2C2O5", "space_group": "P2_1", "share_of_atoms": 0.409, "formation_energy_eV_per_atom": -1.755, "structure_is_from": "our own calculations"}, {"formula": "O2", "space_group": "C2/m", "share_of_atoms": 0.045, "formation_energy_eV_per_atom": -0.028, "structure_is_from": "the Materials Project"}], "energy_above_that_mixture_meV_per_atom": 29}, "structure": {"cell": {"a": 5.519, "c": 21.688}, "sites": [["Rb", "3a", 0, 0, 0], ["K", "6c", 0, 0, 0.1955], ["C", "6c", 0, 0, 0.4313], ["O", "18h", 0.1339, 0.8661, 0.5687]], "relaxed_in": "r²SCAN", "before_relaxation": {"source": "a calculated one from the Alexandria database", "space_group": "C2/m", "cell": {"a": 10.069, "b": 5.509, "c": 8.106, "beta": 116.36}, "sites": [["Rb", "2a", 0, 0, 0], ["K", "4i", 0.1905, 0, 0.6163], ["C", "4i", 0.4512, 0, 0.2829], ["O", "4i", 0.3118, 0, 0.2405], ["O", "8j", 0.0218, 0.2968, 0.3041]]}}, "notes_on_the_results": {"notes": ["DFT reaches this structure both by itself and after a learned potential has taken the relaxation's first steps. No distortion of lower symmetry was looked for, except any that an order of spins or orbitals brings, so the crystal may be unstable against one.", "The crystal's relaxation began in space group C2/m with 11 atoms in the primitive cell, and ended within 0.03 Å of the higher symmetry of space group R-3m.", "The magnetic order is undecided, since a rougher run with opposed spins, which are slight within the atomic spheres, ended near or below parallel spins and wasn't followed up.", "Its Fermi level lies about 0.2 eV above a gap of about 0.4 eV, with 1 electron between them for every 11 atoms, and about 0.3 eV below a gap of about 4.0 eV, with 1 hole between them for every 11 atoms. The crystal's carriers and moments are those of holes in its anions' p bands. A functional without exact exchange spreads such holes too far, and so can a hybrid on the same symmetric structure. A real crystal would probably trap them, on single anions or in bonds between two, and not be a magnetic metal."]}, "run_times": {"relaxation_and_ground_state": ["The learned potential PET-MAD, first guess at the structure, which DFT may not use (11 atoms): 12 s on 4 vCPUs (Intel Xeon).", "r²SCAN single point, 3 runs (11 atoms): from 12 s (48 k-points, spin-polarised) to 19 s (144 k-points, light settings) on 4 vCPUs (Intel Xeon), summing to 44 s.", "r²SCAN single point, 9 runs (spin-polarised, light settings): from 5 s to 14 s (both of those: 11 atoms, 144 k-points) on 16 vCPUs, summing to 78 s.", "r²SCAN relaxation, 5 runs (11 atoms): from 9 s (72 k-points, spin-polarised, 7 steps) to 17 s (486 k-points, 2 steps) on 16 vCPUs (AMD EPYC), summing to 60 s.", "r²SCAN single point with band energies, 2 runs (11 atoms, 486 k-points, spin-polarised): 8 s (bands at 5 k-points) and 14 s (bands at 320 k-points) on 16 vCPUs (AMD EPYC).", "Together these used 46 vCPU-minutes."]}}